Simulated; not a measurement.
{"step": "SiBrCl* → SiBr* + Cl*", "face": "tetragonal MoSi₂(112)", "about": "Part of a network of reactions for the thermal atomic layer deposition of MoSi2 on itself. The slab was cut from the crystal at rev-vdW-DF2's lattice (a = 3.215, c = 7.867 Å), and is 8.3 Å thick, with its lowest 57% of atoms held and Si outermost. In rev-vdW-DF2 it had the lowest surface energy of 19 endings of 9 low-index faces that aren't polar, each in its smallest cell, at chemical potentials midway between those of the film's equilibria with its two neighbouring solids. In rev-vdW-DF2's tests of this slab with Cl, CO and an adatom, a finer k-mesh than the energies' moved an energy of adsorption by up to 0.02 eV (1.8%), a wider cell (where the site was the same) by 0.03 eV (2.3%), and more held layers by 0.09 eV (7.4%), where the percentages are of those energies' mean size. Its outer atoms shift off their symmetric places, in patterns that lie within 0.02 eV a cell of one another. The film is taken to be this form of the crystal, though it may grow in another, or be amorphous.", "method": "Plane-wave PAW DFT in our DFT code. rev-vdW-DF2 made the structures and vibrations, from starts that learned potentials proposed, and r²SCAN+rVV10, optB88-vdW and RPBE are single points on those structures. optB88-vdW is close kin to rev-vdW-DF2, so their agreement shows little, and RPBE has no dispersion, so it binds large fragments too weakly. A star marks what is adsorbed. Each fragment is alone in its cell on a clean face, where a film that grows is crowded and rough. Energies are electronic, with no zero-point energy unless they say so. The slab is Mo24Si60, with its lowest 48 atoms held, in a cell of 1.24 nm² by 25 Å, with a dipole correction. Its k-mesh is 2×2 shifted for structures and 3×3 for energies, which are extrapolated from a Gaussian smearing of 0.2 eV. Each energy had a search for lower electronic states. rev-vdW-DF2's also tested for a magnet, and the other methods have spin only where it found one. Wavenumbers are with the slab held still, so by the reduced mass the stretch of a bond to one of its atoms is too low, by up to about half where that atom is much the lighter. Reactants and products are each at their lowest found, and apart, from runs that aren't among those timed here. Atoms count as bonded within 1.22 times the sum of their covalent radii plus 0.1 Å, and hollows of different stacking aren't told apart.", "search": "The learned potential PET-MAD began 18 scans and 40 guesses with the bonds half made, and refined the lowest, which it also tried at 24 other places. Another learned potential climbed from 32 copies of the lowest tops. DFT tried 3 of the lowest paths, and a lower one may exist. Moves between sites and conformers are taken to be faster than the step. One calculator jumped between all these structures, which is the likely cause of any warning on its trajectory's energy.", "known_errors": ["Against 15 barriers of small molecules on Ru, Rh, Ir and NiAl, derived from measurements (three are those of functionals that match molecular beams, one of them RPBE), the mean absolute error was 0.41 eV (46% of the mean size) in rev-vdW-DF2, 0.50 (55%) in r²SCAN+rVV10, 0.35 (39%) in optB88-vdW and 0.16 (18%) in RPBE. On average rev-vdW-DF2 put the 7 from the gas 0.56 eV (77%) too low, the 5 splittings on the surface 0.29 eV (31%) too low and the 3 recombinations 0.28 eV (22%) too high. In rev-vdW-DF2, 29 differences between them of over 0.2 eV (0.87 on average) were 58% off, and 86% had the right sign. So rev-vdW-DF2 missed our pass mark (0.2 eV and 25%, with differences under 50% off and 85% right in sign). RPBE met it. Trends between faces are barely tested. No measured case had a halogen, a precursor or a large ligand, or was on Mo or a silicide.", "A random 162 steps were searched again on PET-MAD alone, about three times as hard and from another seed. In rev-vdW-DF2 its top was over 0.1 eV lower (about 14% of a typical barrier) in 24, and that much higher in 11. Only 10 of the lower ones were converged saddles that lead to the products, and those were at most 0.5 eV lower.", "As a test of the program alone, VASP made r²SCAN+rVV10 single points on the same structures for 1099 steps of smaller fragments without spin. Its barriers differed from our DFT code's by a mean 0.004 eV (0.6% of their mean size), and by at most 0.03."], "outcome": "The top is a saddle that was converged on DFT's forces, with a negative curvature along its mode. DFT relaxations from its two sides gave the structures before and after it. Those could stop at 0.05 eV/Å, so either may be a shelf and no true minimum.", "top_above_the_reactants_eV": {"rev-vdW-DF2": 0.28, "r²SCAN+rVV10": 0.35, "optB88-vdW": 0.31, "RPBE": 0.3, "range": "0.07 eV, 23% of their mean size (0.07 eV without RPBE)"}, "reaction_energy_eV": {"rev-vdW-DF2": -0.3, "r²SCAN+rVV10": -0.34, "optB88-vdW": -0.21, "RPBE": -0.41, "range": "0.20 eV, 63% of their mean size (0.13 eV without RPBE)", "signs": "agree"}, "rates": {"about": "By transition-state theory, at kT/h over the highest in free energy of the top and the two sides, with no tunnelling, diffusion or count of equivalent paths. Where two fragments meet, a constant is per site, and is to be multiplied by both coverages. The adsorbate's atoms vibrate harmonically on a rigid slab, with imaginary modes and those under 50 cm⁻¹ raised to that, which understates the entropy of what is loosely bound.", "°C": [200, 300, 400], "forward": {"rev-vdW-DF2_zero_point_change_to_the_top_eV": -0.02, "rev-vdW-DF2_prefactor_over_the_top_at_300_°C_per_s": "2.4e+12", "log10_rate_constant_per_s": {"rev-vdW-DF2": [9.6, 10.1, 10.4], "r²SCAN+rVV10": [8.8, 9.4, 9.9], "optB88-vdW": [9.2, 9.8, 10.2], "RPBE": [9.3, 9.9, 10.3], "range": [0.8, 0.7, 0.5], "range_without_RPBE": [0.8, 0.7, 0.5]}}, "backward": {"rev-vdW-DF2_zero_point_change_to_the_top_eV": 0.0, "rev-vdW-DF2_prefactor_over_the_top_at_300_°C_per_s": "1.5e+12", "log10_rate_constant_per_s": {"rev-vdW-DF2": [6.1, 7.1, 7.9], "r²SCAN+rVV10": [4.8, 6.1, 7.0], "optB88-vdW": [6.6, 7.6, 8.3], "RPBE": [4.6, 5.9, 6.8], "range": [2.0, 1.7, 1.5], "range_without_RPBE": [1.8, 1.5, 1.3]}}}, "in_rev-vdW-DF2": {"apart": {"SiBrCl*": "Si to 1 Mo and 1 Si", "Cl*": "Cl to 1 Si", "SiBr*": "Si to 1 Mo and 4 Si"}, "along_the_path": {"before": {"eV_against_the_top_on_the_structures_mesh": -0.26, "parting_Cl1–Si2_Å": 2.11, "bonded": "Si to 1 Mo and 1 Si"}, "top": {"eV_against_the_top_on_the_structures_mesh": 0.0, "parting_Cl1–Si2_Å": 2.31, "bonded": "Cl to 1 Si; Si to 1 Mo and 2 Si"}, "after": {"eV_against_the_top_on_the_structures_mesh": -0.6, "parting_Cl1–Si2_Å": 3.71, "bonded": "Cl to 1 Si; Si to 1 Mo and 2 Si"}}, "at_the_top": {"bonds_to_the_slab_Å": {"Cl1–Si(s)": [2.54], "Si2–Si(s)": [2.38, 2.76], "Si2–Mo(s)": [2.48]}, "own_bonds_Å": {"Cl1–Si2": 2.31, "Si2–Br3": 2.28}, "bader_charge_e": -0.39, "bader_charges_e": {"Cl1": -0.65, "Si2": 0.88, "Br3": -0.62}, "work_function_eV": {"clean": 4.58, "with_it": 4.8}, "d_band_centre_of_the_bonded_atoms_when_clean_eV": -0.28, "largest_move_of_a_slab_atom_Å": 0.41, "wavenumbers_cm-1": "62i 34 49 100 127 173 261 298 424", "structure_Å": "Cl1 0.00 0.00 2.31; Si2 0.33 2.05 1.28; Br3 -0.98 3.23 2.72; Si(s) -0.98 -0.30 -0.02; Mo(s) 0.21 1.57 -1.15; Si(s) -0.58 3.94 -0.51; Si(s) 2.30 2.93 0.28"}}, "doubts": ["Some of these results are doubtful; see the notes after them."], "notes_on_the_results": {"doubts": ["SiBr* moves distant atoms of the slab by up to 0.43 Å, so its energy may include a change of the face itself."]}, "run_times": ["a search for a fragment's poses with the learned potential PET-MAD (87 atoms): 534 s on 16 vCPUs (AMD EPYC).", "a search for a step's saddles with the learned potential PET-MAD (87 atoms): 787 s on 16 vCPUs (AMD EPYC).", "rev-vdW-DF2 search for a saddle and its ends in our DFT code, with the learned potential PET-MAD choosing the steps, 2 runs (87 atoms): 445 to 715 s each on 16 vCPUs (AMD EPYC).", "rev-vdW-DF2 relaxation of a slab in our DFT code (84 atoms): 23 s on 16 vCPUs (AMD EPYC).", "rev-vdW-DF2 single point on a slab in our DFT code, with a search for lower electronic states, 3 runs (84 to 87 atoms): 16 to 251 s each on 16 vCPUs (AMD EPYC).", "r²SCAN+rVV10 single point on a slab in our DFT code, with a search for lower electronic states, 2 runs (84 to 87 atoms): 92 to 193 s each on 16 vCPUs (AMD EPYC).", "optB88-vdW single point on a slab in our DFT code, with a search for lower electronic states, 2 runs (84 to 87 atoms): 29 to 55 s each on 16 vCPUs (AMD EPYC).", "RPBE single point on a slab in our DFT code, with a search for lower electronic states, 2 runs (84 to 87 atoms): 33 to 41 s each on 16 vCPUs (AMD EPYC).", "searches for saddles and their ends with a learned potential, and not DFT (87 atoms): 21 s on one shared H100.", "rev-vdW-DF2 force constants of an adsorbate by finite differences in our DFT code (87 atoms): 332 s on 16 vCPUs (AMD EPYC)."]}